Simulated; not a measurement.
{"formula": "NaCaBeF5", "space_group": "C2/c", "property": "relaxed structure and formation energy", "method": {"name": "r²SCAN", "program": "dft", "known_error": "On oxides and halides in our tests, it missed measured formation enthalpies by 0.07 eV per atom and volumes by 1% on average. Its competing phases and elements may have used any of our builds. Put on one zero, their energies agreed within 0.13 meV per atom in nine of ten, but about one magnetic run in fifty ended in another state."}, "notes": ["A learned potential took the relaxation's first steps, and DFT finished it. No distortion of lower symmetry was looked for, except any that an order of spins or orbitals brings, so the crystal may be unstable against one.", "The hull is built from a list of measured and predicted phases of these elements, in the same method. Most of those were relaxed by a learned potential and then loosely by DFT, which in a few left the potential's cell as it was.", "A label such as F1 counts that element's sites, in the structure's order.", "The formation energy is relative to bcc Na, fcc Ca, hcp Be and F₂ molecules.", "Our list of phases has no other structure of this formula, so none was compared.", "The gap of a halide in r²SCAN is typically 25 to 35% too narrow, by our tests."], "values": {"formation_energy_eV_per_atom": -3.62, "energy_above_hull_meV_per_atom": 63, "cohesive_energy_eV_per_atom": 5.04, "band_gap_eV": 7.5, "gap_is_direct": true, "least_direct_gap_eV": 7.5, "density_g_per_cm3": 2.56, "volume_Å3_per_atom": 13.52, "magnetic_order": "none", "dimensions_of_bonding": 3, "is_polar": false, "nearest_neighbours_Å": {"Be–F": 1.56, "Ca–F": 2.17, "Na–F": 2.17}, "neighbours": {"Na": "5 F (1 at 2.17, 2 at 2.36 and 2 at 2.41 Å)", "Ca": "6 F (2 at 2.17, 2 at 2.27 and 2 at 2.29 Å) [CaF₆ octahedron, angles 84 to 96°]", "Be": "4 F at 1.56 Å [BeF₄ tetrahedron, angles 105 to 112°]", "F1": "1 Na at 2.17 Å and 2 Ca at 2.17 Å", "F2": "1 Be at 1.56 Å, 1 Ca at 2.27 Å and 1 Na at 2.41 Å", "F3": "1 Be at 1.56 Å, 1 Ca at 2.29 Å and 1 Na at 2.36 Å"}, "shortest_distances_of_other_pairs_Å": {"Na–Be": 2.95, "Ca–Be": 3.43, "Na–Ca": 3.47, "Ca–Ca": 3.89}, "lowest_mixture_of_other_formulas": [{"formula": "Na2BeF4", "space_group": "Pnma", "share_of_atoms": 0.438, "formation_energy_eV_per_atom": -3.252, "structure_is_from": "the Materials Project"}, {"formula": "CaBeF4", "space_group": "I4_1/amd", "share_of_atoms": 0.375, "formation_energy_eV_per_atom": -3.906, "structure_is_from": "OQMD"}, {"formula": "CaF2", "space_group": "Fm-3m", "share_of_atoms": 0.188, "formation_energy_eV_per_atom": -4.245, "structure_is_from": "the Materials Project"}], "energy_above_that_mixture_meV_per_atom": 63}, "structure": {"cell": {"a": 6.689, "b": 8.897, "c": 7.789, "beta": 110.99}, "sites": [["Na", "4e", 0, 0.3508, 0.25], ["Ca", "4a", 0, 0, 0], ["Be", "4e", 0, 0.6827, 0.25], ["F", "4e", 0, 0.1074, 0.25], ["F", "8f", 0.1266, 0.2127, 0.6641], ["F", "8f", 0.1502, 0.4241, 0.9001]], "relaxed_in": "r²SCAN", "before_relaxation": {"source": "a calculated one from the Alexandria database", "space_group": "C2/c", "cell": {"a": 6.863, "b": 9.004, "c": 7.918, "beta": 111.64}, "sites": [["Na", "4e", 0, 0.3483, 0.25], ["Ca", "4a", 0, 0, 0], ["Be", "4e", 0, 0.6805, 0.25], ["F", "4e", 0, 0.1053, 0.25], ["F", "8f", 0.1195, 0.2156, 0.66], ["F", "8f", 0.1532, 0.4267, 0.897]]}}, "notes_on_the_results": {"notes": ["Through its 5 F, Na shares edges with 2 Ca and 1 Be, and corners with 2 Ca and 2 Be. Through its 6 F, Ca shares edges with 2 Na, and corners with 2 Na, 2 Ca (Ca–F–Ca 128°) and 4 Be. Through its 4 F, Be shares an edge with 1 Na, and corners with 2 Na and 4 Ca.", "No moments survive from a start with parallel spins.", "The band gap is direct, at Γ."]}, "run_times": {"relaxation_and_ground_state": ["The learned potential PET-MAD, first guess at the structure, which DFT may not use (16 atoms): 10 s on 4 vCPUs (AMD EPYC).", "r²SCAN single point (16 atoms, 45 k-points, spin-polarised): 15 s on 4 vCPUs (Intel Xeon).", "r²SCAN single point (16 atoms, 216 k-points): 12 s on 16 vCPUs (Intel Xeon).", "r²SCAN relaxation (16 atoms, 45 k-points, 5 steps): 10 s on 16 vCPUs (Intel Xeon).", "r²SCAN single point with band energies (16 atoms, 45 k-points, bands at 100 k-points): 20 s on 16 vCPUs (Intel Xeon).", "r²SCAN single point with band energies (16 atoms, 45 k-points, bands at 5 k-points): 14 s on 4 vCPUs (Intel Xeon).", "Together these used 14 vCPU-minutes."]}}